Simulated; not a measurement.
{"series": "on bare Mo(110): SiH₃L dissociates at its bond to L", "what_changes": "the ligand L", "about": "These values are gathered from the members' own records, and the series may have further members that aren't given here. A pair of members is compared in the methods that have both. The methods disagree on it if two put it in opposite orders, each by more than any stated margin, and it's otherwise too close to tell if one is within that margin. Signs are counted likewise. A percentage is null where the mean size is within the margin. Agreement between methods doesn't show that they're right.", "quantities": [{"quantity": "the reaction energy, in eV", "methods_and_checks": ["Plane-wave PAW DFT on slabs in the DFT code, with no zero-point terms. A learned potential proposed the structures, r²SCAN+rVV10 converged them, and any other method is a single point on those. This sort of step missed our check against measurements. Against 10 barriers from the gas to the dissociation of H₂, CH₄ and NH₃ on elemental metals, derived from experiments, r²SCAN+rVV10 was off by 0.34 eV on average (55% of their mean size), and too low in 9. Of 24 differences over 0.3 eV between those cases, r²SCAN+rVV10 had the right sign in 24, and was off by 0.26 eV (35%) on average. Most of the references are for a rigid face, where ours relaxes. That of H₂ on Ru is on the way in from the gas, where ours is a later saddle. No precursor was checked. RPBE has no dispersion term, so can put a state that dispersion binds, as it does a large adsorbed molecule, far too high. The methods' agreement is therefore also counted without it."], "members": [{"member": "NiPr₂", "note": "Its own record lists a doubt.", "r²SCAN+rVV10": -3.75, "rev-vdW-DF2": -3.33, "RPBE": -1.4}, {"member": "SiH₃", "note": "In its adsorbed state a bond of the gas is already over 20% longer.", "r²SCAN+rVV10": -5.11, "rev-vdW-DF2": -4.53, "RPBE": -3.5}], "agreement": {"margin": 0.03, "all methods but RPBE": {"on_each_member's_sign": {"agree": 2, "disagree": 0}, "on_each_pair's_order": {"agree": 1, "disagree": 0}}, "all methods": {"on_each_member's_sign": {"agree": 2, "disagree": 0}, "on_each_pair's_order": {"agree": 1, "disagree": 0}}, "rev-vdW-DF2 against r²SCAN+rVV10": {"on_each_member's_sign": {"agree": 2, "disagree": 0}, "on_each_pair's_order": {"agree": 1, "disagree": 0}, "mean_difference": 0.5, "mean_absolute_difference_as_percent_of_the_mean_size": 11.3, "mean_absolute_difference_in_changes_between_members_as_percent_of_their_mean_size": 11.8}, "RPBE against r²SCAN+rVV10": {"on_each_member's_sign": {"agree": 2, "disagree": 0}, "on_each_pair's_order": {"agree": 1, "disagree": 0}, "mean_difference": 1.98, "mean_absolute_difference_as_percent_of_the_mean_size": 44.7, "mean_absolute_difference_in_changes_between_members_as_percent_of_their_mean_size": 54.4}}}]}